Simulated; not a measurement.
{"formula": "Pt4Cu3Si", "space_group": "I4/mmm", "property": "electric field gradients and quadrupole couplings", "method": {"name": "r²SCAN", "program": "dft", "known_error": "These runs use's own PAW data, which differ from the ground state's."}, "notes": ["The gradients are for atoms at rest. Vzz is the tensor's principal value of largest size. A coupling is the size of eQVzz/h, for the isotope's tabulated quadrupole moment Q (Stone, IAEA, INDC(NDS)-0833, 2021). A site's number counts its element's sites in the structure's order.", "Spin–orbit coupling is left out, which can move the gradients at and beside Pt. In our tests it moved some heavy elements' by next to nothing, and Bi's in Bi₂Se₃ by over half.", "We haven't compared a gradient at Pt with measurement, so the known error doesn't cover it."], "caution": "Some of these results are doubtful; see the notes after them.", "structure": {"cell": {"a": 3.986, "c": 13.52}, "sites": [["Pt", "8g", 0, 0.5, 0.1192], ["Cu", "2a", 0, 0, 0], ["Cu", "4e", 0, 0, 0.2486], ["Si", "2b", 0, 0, 0.5]], "relaxed_in": "r²SCAN", "starting_structure": "a calculated one from the Alexandria database"}, "values": {"sites": {"Pt": {"Vzz_1e21_V_per_m2": -14.1, "asymmetry": 0.7, "Vzz_axis": "at right angles to c"}, "Cu1": {"Vzz_1e21_V_per_m2": -3.29, "asymmetry": 0.0, "isotope": "63Cu", "quadrupole_coupling_size_MHz": 17.5, "highest_NQR_line_MHz": 8.75}, "Cu2": {"Vzz_1e21_V_per_m2": 0.42, "asymmetry": 0.0, "isotope": "63Cu", "quadrupole_coupling_size_MHz": 2.22, "highest_NQR_line_MHz": 1.11}, "Si": {"Vzz_1e21_V_per_m2": -0.79, "asymmetry": 0.0}}}, "ground_state": {"method": "r²SCAN", "program": "dft", "energy_above_hull_meV_per_atom": 35, "magnetic_order": "none"}, "notes_on_the_results": {"notes": ["By Löwdin's projections in the DFT code, Pt's d orbitals hold 9.12 electrons, and dxy + dx²−y² − (dxz + dyz)/2 − dz² is −0.03, with z along the axis of Vzz. These counts move charge from anions to cations, so they compare only between sites with like neighbours, and to about 0.03 electron. A positive imbalance makes Vzz more positive, but uneven p orbitals, which aren't counted, often outweigh it.", "The gradient at Pt is what is left of large parts that cancel.", "At Cu1, Cu2 and Si, a coarser mesh of k-points may change the gradient by up to a quarter, or by 0.04 × 10²¹ V/m² where it is small."]}, "run_times": {"this_property": ["r²SCAN single point with electric field gradients (8 atoms, 3,888 k-points): 42 s on 4 vCPUs (Intel Xeon).", "r²SCAN single point with electric field gradients on a coarser k-mesh as a check (8 atoms, 1,728 k-points): 82 s on 4 vCPUs (Intel Xeon).", "r²SCAN single point (8 atoms, 800 k-points): 25 s on 4 vCPUs (AMD EPYC).", "Together these used 9.9 vCPU-minutes."]}}